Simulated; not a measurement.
{"film": "amorphous In–Ga–Zn oxide (In:Ga:Zn = 1:4:1)", "defect": "an oxygen vacancy", "method": "Plane-wave PAW DFT in VASP 6.6.1, with the potentials In_d, Ga_d_GW, Zn, O and H, at 450 eV, in a periodic amorphous cell of about 72 metal atoms, made self-consistent at the one k-point (¼, ¼, ¼). Each run begins with a rough one in PBEsol, which in a charged cell gives a BRMIX warning, as it starts from neutral atoms. Every run is a single point at a structure that r²SCAN relaxed in our DFT code, in a cell that a learned potential had quenched. A defect's structure is a minimum from a search about one site. It needn't be the lowest there, nor its charge the stable one. The cell has one defect for about 100 O, and a uniform background cancels any charge. Its O are matched to the perfect film's by the least movement, which also names any vacant site, and a distance from the defect is from the nearest of that site and its H. The O K edge is the absorption of X-rays by one O's 1s electron, in the dipole approximation, as the mean of three polarisations. The cell is made self-consistent, without spin, with a whole 1s electron or half of one taken from that O and from the cell, in the meta-GGA r²SCAN or LAK. With that density held, the empty levels are found at four special k-points. A line's energy is its level, plus the cost in total energy of the whole hole in the same functional, plus one constant for each method, which puts crystalline ZnO's highest peak at 537.6 eV, the median of seven published spectra, which span 1.1 eV. Lines are Gaussians, 1 eV wide at half height, and there are no vibrations or excitations of a second electron. Everything is for 528 to 548 eV. The edge is where the cross-section first reaches 0.25 Mb, the mean energy is weighted by it, and a peak is a maximum that stands out by 3% of the highest. An initial-state shift is the depth of r²SCAN's 1s level with no hole, less the mean in the perfect cell. For that, the levels of the half of the atoms that lie furthest from the defect are aligned with the perfect cell's. The O is the hydroxyl's, or at a vacancy the one within 4 Å whose level the vacancy changes most, up or down. It's compared with the O at the same site of the perfect film. A film's spectrum would be the mean over all its O. The initial-state shifts aren't corrected for the charged defect's periodic images or background. In, Ga and Zn count as bonded to O within 2.65, 2.35 and 2.5 Å, and to H within 2.45, 2.2 and 2.25, and H to O within 1.3.", "film's_making": "The film is modelled by 8 cubic, periodic and stoichiometric cells of 174 atoms, with no surface and no hydrogen of their own. A learned potential cooled each from a melt, at 10 K/ps from 1,900 to 700 K, at no pressure. r²SCAN relaxed the cells to zero pressure, though a cube keeps a shear stress of about 1 GPa, and aged them: it put a vacancy (neutral, and +2) or a proton at each O, or a hydride beside each metal atom, relaxed, undid that and relaxed again, and kept any form that was over 0.04 eV lower with no O–O or metal–metal bond. A wider search can still find lower ones. A sputtered or ALD film isn't made so, and its structure may differ.", "known_errors": "At three sites in r²SCAN with a whole hole, a 3×3×3 mesh in place of the four k-points changed the cross-section by 1% on average, and moved the edge and peaks by at most 0.1 eV, though a faint peak can come or go. No larger cell was tried, and no second code has repeated a spectrum.", "lab_check": "Six measured peaks of crystalline β-Ga₂O₃, In₂O₃ and Mg(OH)₂ were compared with our nearest ones. On the scale that we had fixed beforehand, from the highest peaks of ZnO and MgO, r²SCAN's with a whole hole were 1.0 eV off on average, or 30% of the peaks' spacing, which misses our bar of 15%. That matched different peaks of MgO, so after seeing the spectra we set the scale here on ZnO alone. On it the miss is 0.5 eV (15%) with a whole hole in either functional, which is no fresh test. Half a hole does as well on the oxides, but gives no separate first peak in the hydroxide. The heights weren't checked, and we found no measured spectrum of a film like these or of a defect.", "series": "O K edges: oxygen vacancies in amorphous In–Ga–Zn oxide (In:Ga:Zn = 1:4:1)", "cell": {"name": "cell 8, site 82, from a later search", "atoms_with_no_defect": "In12 Ga48 Zn12 O102", "side_Å": 12.8, "film's_density_g/cm³": 5.53}, "charge": "+2", "metals_about_the_vacant_site_in_the_perfect_film": "Ga3", "atoms_within_4_Å_of_the_defect_or_described_below,_by_their_numbers_in_this_cell,_xyz_in_Å": "the vacant site: 0.00 0.00 0.00; O 87: 1.56 0.66 -0.52; Ga 16: 1.28 -0.51 -1.94; Ga 59: 2.51 0.83 1.04; O 92: -0.45 -2.38 1.50; O 83: -2.03 -0.34 -2.01; O 127: -0.69 0.07 2.81; O 120: 2.00 -1.98 -0.80; O 152: 0.34 1.19 -2.65; O 132: -1.32 2.28 1.29; Ga 33: -2.19 0.51 1.88; Ga 42: 1.73 2.36 -1.24; O 167: 2.33 -0.75 2.06; Ga 40: -1.49 1.21 -2.73; Ga 35: 1.35 -2.27 2.09; O 135: -3.37 0.35 0.47; O 107: 0.50 -1.96 -2.89; O 104: 1.76 1.94 2.38; Ga 47: -0.99 3.42 -0.14; Ga 26: -3.39 -1.06 -0.73; O 161: 0.76 3.69 -0.40; Ga 49: 0.38 1.41 3.49; O 166: -1.79 2.89 -1.76; O 105: -2.51 -2.72 -1.08; Ga 37: -1.16 -1.84 3.33; In 2: -1.56 -2.28 -2.88", "about_this_form": ["The film doesn't go back once this defect is undone, so its changes include a lasting rearrangement."], "O": "atom 166", "is": "the most changed O within 4 Å", "neighbours_(and_how_many_O_each_metal_has)": "Ga at 1.89 Å (4 O), Ga at 1.96 Å (4 O), Ga at 1.98 Å (4 O), Zn at 2.19 Å (4 O)", "from_the_defect_Å": 3.83, "in_the_perfect_film": "Ga at 1.84 Å (4 O), Ga at 1.89 Å (4 O), Ga at 1.90 Å (4 O)", "moved_from_there_Å": 0.23, "initial-state_shift_in_r²SCAN_eV": 1.32, "of_which_the_change_from_the_perfect_film_eV": 0.7, "absorption_in_the_perfect_film": {"cross-section_in_Mb_at_every_0.5_eV_from_528_eV": {"r²SCAN, whole hole": "0.00 0.00 0.00 0.00 0.00 0.00 0.00 0.00 0.02 0.08 0.20 0.40 0.77 1.27 1.37 1.23 1.13 0.95 0.82 0.82 0.88 0.89 0.87 0.80 0.63 0.47 0.42 0.39 0.33 0.28 0.26 0.27 0.28 0.30 0.34 0.33 0.32 0.32 0.36 0.39 0.39", "r²SCAN, half a hole": "0.00 0.00 0.00 0.00 0.00 0.00 0.00 0.01 0.04 0.10 0.18 0.29 0.51 0.78 1.01 1.24 1.32 1.18 1.02 1.04 1.11 1.14 1.20 1.11 0.84 0.67 0.64 0.56 0.44 0.37 0.34 0.34 0.36 0.39 0.40 0.39 0.36 0.36 0.40 0.40 0.40", "LAK, whole hole": "0.00 0.00 0.00 0.00 0.00 0.00 0.00 0.01 0.03 0.08 0.20 0.41 0.81 1.27 1.34 1.21 1.11 0.90 0.79 0.80 0.83 0.83 0.82 0.75 0.60 0.46 0.40 0.39 0.33 0.28 0.25 0.26 0.27 0.30 0.32 0.33 0.32 0.33 0.36 0.38 0.38"}, "peaks_in_eV_(and_Mb)": {"r²SCAN, whole hole": "534.8 (1.39), 538.2 (0.89)", "r²SCAN, half a hole": "535.9 (1.32), 539.0 (1.21), 545.0 (0.40)", "LAK, whole hole": "534.8 (1.36), 538.1 (0.83)"}, "edge_eV": {"r²SCAN, whole hole": 533.16, "r²SCAN, half a hole": 533.38, "LAK, whole hole": 533.14}, "mean_energy_eV": {"r²SCAN, whole hole": 538.69, "r²SCAN, half a hole": 539.14, "LAK, whole hole": 538.67}}, "absorption_with_the_defect": {"cross-section_in_Mb_at_every_0.5_eV_from_528_eV": {"r²SCAN, whole hole": "0.00 0.00 0.00 0.00 0.00 0.00 0.00 0.00 0.01 0.03 0.12 0.36 0.79 1.32 1.54 1.41 1.29 1.03 0.86 0.88 0.95 0.94 0.86 0.77 0.65 0.53 0.45 0.37 0.31 0.25 0.22 0.23 0.24 0.26 0.28 0.29 0.30 0.30 0.30 0.29 0.31", "r²SCAN, half a hole": "0.00 0.00 0.00 0.00 0.00 0.00 0.00 0.00 0.02 0.06 0.16 0.30 0.53 0.88 1.19 1.51 1.47 1.15 1.04 1.13 1.25 1.28 1.25 1.09 0.91 0.79 0.67 0.55 0.40 0.32 0.30 0.29 0.30 0.32 0.35 0.36 0.35 0.33 0.31 0.33 0.36", "LAK, whole hole": "0.00 0.00 0.00 0.00 0.00 0.00 0.00 0.00 0.01 0.04 0.13 0.39 0.83 1.33 1.48 1.36 1.24 1.00 0.82 0.83 0.89 0.86 0.79 0.73 0.65 0.53 0.44 0.37 0.31 0.25 0.22 0.22 0.23 0.24 0.27 0.29 0.30 0.30 0.29 0.29 0.31"}, "peaks_in_eV_(and_Mb)": {"r²SCAN, whole hole": "534.9 (1.54), 538.2 (0.96)", "r²SCAN, half a hole": "535.7 (1.56), 538.4 (1.28), 545.5 (0.36)", "LAK, whole hole": "534.9 (1.49), 538.0 (0.89)"}, "edge_eV": {"r²SCAN, whole hole": 533.32, "r²SCAN, half a hole": 533.34, "LAK, whole hole": 533.27}, "mean_energy_eV": {"r²SCAN, whole hole": 538.43, "r²SCAN, half a hole": 538.86, "LAK, whole hole": 538.41}}, "change_from_the_perfect_film_eV": {"edge": {"r²SCAN, whole hole": 0.17, "r²SCAN, half a hole": -0.03, "LAK, whole hole": 0.13}, "mean energy": {"r²SCAN, whole hole": -0.26, "r²SCAN, half a hole": -0.27, "LAK, whole hole": -0.26}}, "run_times": ["r²SCAN ground state, with core levels and field gradients, in VASP, 2 runs (173 to 174 atoms): 600 to 799 s each on 16 vCPUs (AMD EPYC, Intel Xeon).", "r²SCAN single point with a core hole, and its absorption at that density, in VASP, 2 runs (173 to 174 atoms): 2,264 to 2,281 s each on 16 vCPUs (AMD EPYC).", "r²SCAN single point with half a core hole, and its absorption at that density, in VASP, 2 runs (173 to 174 atoms): 1,819 to 2,011 s each on 16 vCPUs (Intel Xeon).", "LAK single point with a core hole, and its absorption at that density, in VASP, 2 runs (173 to 174 atoms): 1,997 to 2,213 s each on 16 vCPUs (Intel Xeon).", "LAK ground state, with core levels and field gradients, in VASP, 2 runs (173 to 174 atoms): 773 to 849 s each on 16 vCPUs (AMD EPYC, Intel Xeon)."]}